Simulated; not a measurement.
{"formula": "Li7P3S11", "space_group": "P-1", "property": "electric field gradients and quadrupole couplings", "method": {"name": "r²SCAN", "program": "dft", "known_error": "In our tests on 74 crystals, 83 quadrupole couplings of various elements lay typically 10% from the measured ones, and within 25% four times in five, though small ones can be far off."}, "notes": ["The gradients are for atoms at rest. Vzz is the tensor's principal value of largest size. A coupling is the size of eQVzz/h, for the isotope's tabulated quadrupole moment Q (Stone, IAEA, INDC(NDS)-0833, 2021). A site's number counts its element's sites in the structure's order.", "The remaining notes are on the crystal's structure and ground state.", "The gap in r²SCAN is typically 20 to 30% too narrow, by our tests."], "caution": "Some of these results are doubtful; see the notes after them.", "structure": {"cell": {"a": 6.293, "b": 12.198, "c": 12.516, "alpha": 107.63, "beta": 102.67, "gamma": 102.26}, "sites": [["Li", "2i", 0.0892, 0.2944, 0.2966], ["Li", "2i", 0.1497, 0.6068, 0.8834], ["Li", "2i", 0.2004, 0.0328, 0.7497], ["Li", "2i", 0.2586, 0.3318, 0.9048], ["Li", "2i", 0.3063, 0.8168, 0.2961], ["Li", "2i", 0.3067, 0.6767, 0.504], ["Li", "2i", 0.4067, 0.1344, 0.1171], ["P", "2i", 0.1443, 0.8331, 0.0578], ["P", "2i", 0.1775, 0.2222, 0.5489], ["P", "2i", 0.5262, 0.5277, 0.7259], ["S", "2i", 0.0843, 0.1895, 0.6827], ["S", "2i", 0.0919, 0.8228, 0.598], ["S", "2i", 0.1457, 0.6758, 0.0856], ["S", "2i", 0.2022, 0.8201, 0.9003], ["S", "2i", 0.1852, 0.5119, 0.2976], ["S", "2i", 0.1672, 0.1403, 0.9442], ["S", "2i", 0.2465, 0.4115, 0.5755], ["S", "2i", 0.3872, 0.9709, 0.1985], ["S", "2i", 0.5181, 0.6857, 0.703], ["S", "2i", 0.4661, 0.5216, 0.8759], ["S", "2i", 0.4321, 0.1574, 0.5164]], "relaxed_in": "r²SCAN", "starting_structure": "a calculated one from the Materials Project"}, "values": {"sites": {"Li1": {"Vzz_1e21_V_per_m2": -0.065, "asymmetry": 0.87, "Vzz_axis": "towards a neighbouring S", "isotope": "7Li", "quadrupole_coupling_size_MHz": 0.062, "highest_NQR_line_MHz": 0.035}, "Li2": {"Vzz_1e21_V_per_m2": 0.042, "asymmetry": 0.55, "Vzz_axis": "at 68° to its shortest bond (to S)", "isotope": "7Li", "quadrupole_coupling_size_MHz": 0.041, "highest_NQR_line_MHz": 0.022}, "Li3": {"Vzz_1e21_V_per_m2": 0.077, "asymmetry": 0.74, "Vzz_axis": "at 78° to its shortest bond (to S)", "isotope": "7Li", "quadrupole_coupling_size_MHz": 0.074, "highest_NQR_line_MHz": 0.04}, "Li4": {"Vzz_1e21_V_per_m2": -0.076, "asymmetry": 0.15, "Vzz_axis": "at 21° to its shortest bond (to S)", "isotope": "7Li", "quadrupole_coupling_size_MHz": 0.073, "highest_NQR_line_MHz": 0.037}, "Li5": {"Vzz_1e21_V_per_m2": -0.083, "asymmetry": 0.55, "Vzz_axis": "towards a neighbouring S", "isotope": "7Li", "quadrupole_coupling_size_MHz": 0.08, "highest_NQR_line_MHz": 0.042}, "Li6": {"Vzz_1e21_V_per_m2": 0.059, "asymmetry": 0.44, "Vzz_axis": "at 76° to its shortest bond (to S)", "isotope": "7Li", "quadrupole_coupling_size_MHz": 0.058, "highest_NQR_line_MHz": 0.03}, "Li7": {"Vzz_1e21_V_per_m2": -0.077, "asymmetry": 0.45, "Vzz_axis": "at 30° to its shortest bond (to S)", "isotope": "7Li", "quadrupole_coupling_size_MHz": 0.074, "highest_NQR_line_MHz": 0.038}, "P1": {"Vzz_1e21_V_per_m2": 0.36, "asymmetry": 0.51}, "P2": {"Vzz_1e21_V_per_m2": 4.09, "asymmetry": 0.37}, "P3": {"Vzz_1e21_V_per_m2": 2.74, "asymmetry": 0.27}, "S1": {"Vzz_1e21_V_per_m2": 19.7, "asymmetry": 0.06, "isotope": "33S", "quadrupole_coupling_size_MHz": 33.0, "highest_NQR_line_MHz": 16.5}, "S2": {"Vzz_1e21_V_per_m2": 18.9, "asymmetry": 0.13, "isotope": "33S", "quadrupole_coupling_size_MHz": 31.7, "highest_NQR_line_MHz": 15.9}, "S3": {"Vzz_1e21_V_per_m2": 18.9, "asymmetry": 0.07, "isotope": "33S", "quadrupole_coupling_size_MHz": 31.8, "highest_NQR_line_MHz": 15.9}, "S4": {"Vzz_1e21_V_per_m2": 19.2, "asymmetry": 0.1, "isotope": "33S", "quadrupole_coupling_size_MHz": 32.3, "highest_NQR_line_MHz": 16.2}, "S5": {"Vzz_1e21_V_per_m2": 19.7, "asymmetry": 0.19, "isotope": "33S", "quadrupole_coupling_size_MHz": 33.1, "highest_NQR_line_MHz": 16.6}, "S6": {"Vzz_1e21_V_per_m2": 19.7, "asymmetry": 0.1, "isotope": "33S", "quadrupole_coupling_size_MHz": 33.1, "highest_NQR_line_MHz": 16.6}, "S7": {"Vzz_1e21_V_per_m2": -20.3, "asymmetry": 0.63, "isotope": "33S", "quadrupole_coupling_size_MHz": 34.1, "highest_NQR_line_MHz": 18.1}, "S8": {"Vzz_1e21_V_per_m2": 19.1, "asymmetry": 0.16, "isotope": "33S", "quadrupole_coupling_size_MHz": 32.1, "highest_NQR_line_MHz": 16.1}, "S9": {"Vzz_1e21_V_per_m2": 19.4, "asymmetry": 0.18, "isotope": "33S", "quadrupole_coupling_size_MHz": 32.5, "highest_NQR_line_MHz": 16.3}, "S10": {"Vzz_1e21_V_per_m2": 20.0, "asymmetry": 0.08, "isotope": "33S", "quadrupole_coupling_size_MHz": 33.6, "highest_NQR_line_MHz": 16.8}, "S11": {"Vzz_1e21_V_per_m2": 19.8, "asymmetry": 0.12, "isotope": "33S", "quadrupole_coupling_size_MHz": 33.3, "highest_NQR_line_MHz": 16.7}}}, "ground_state": {"method": "r²SCAN", "program": "dft", "energy_above_hull_meV_per_atom": 26, "magnetic_order": "none"}, "notes_on_the_results": {"notes": ["Where the asymmetry is near 1, Vzz's sign and axis say little.", "The remaining notes are on the crystal's structure and ground state.", "The crystal's relaxation moved far from the starting structure."]}, "run_times": {"this_property": ["r²SCAN single point with electric field gradients (42 atoms, 54 k-points): 26 s on 16 vCPUs (AMD EPYC)."]}}